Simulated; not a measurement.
{"reaction": "S(OtBu)2 → S(OH)(OtBu) + Me2C=CH2", "what": "Loss of an alkene from OtBu in bis(tert-butoxo)sulfur, in the gas", "ligands": {"OtBu": "tert-butoxo", "OH": "hydroxo"}, "about": "Each species is calculated as one uncharged molecule in vacuum, in its lowest form found, whatever its form in a real solid, liquid or vapour. Molecules are chosen to fill series, and some have never been made.", "series": ["Loss of an alkene from OtBu in M(OtBu)2, in the gas", "Loss of an alkene from X in SX2, in the gas"], "method": {"program": "The DFT code, in Gaussian basis sets, with all electrons and scalar relativity (X2C).", "structures": "Shapes, conformers and spins were searched with the learned potential OrbMol-v2. The lowest few of each spin were then relaxed in PBE0-D3(BJ), which also gave the harmonic vibrations. That used x2c-TZVPPall on C and H, and the energies' basis on other atoms.", "energies": "Single points on those structures, each with a search for lower electronic states, in x2c-TZVPPall (quadruple zeta from K on) with added diffuse functions, and with no counterpoise correction. Open shells are unrestricted, and so is a singlet where that lowers it. Each species has the spin that is lowest in ωB97M-V, which is the main method. ωB97M(2) is a double hybrid.", "CCSD(T)": "On restricted Hartree–Fock orbitals, in x2c-TZVPPall, plus MP2's change on going to x2c-QZVPPall with added diffuse functions. Hf to Hg instead have cc-pwCVTZ-PP and cc-pwCVQZ-PP, with core potentials. The valence is correlated, with any shells just under it, and the rest is frozen. It isn't extrapolated to a complete basis.", "thermal_terms": "An ideal gas at 1 bar, of rigid rotors with PBE0-D3(BJ)'s unscaled harmonic vibrations. The entropy of modes under about 100 cm⁻¹ is damped by Grimme's formula. Only one conformer counts, so entropies and free energies of floppy molecules are rough. All the methods share these terms, and the spin–orbit shift.", "charges_and_bond_orders": "Intrinsic charges and spin populations come from the DFT code's own form of intrinsic atomic orbitals, and bond orders are Wiberg–Mayer indices in similar orbitals.", "spin_orbit_coupling": "Only degenerate radicals' first-order lowering is counted, from their PBE0 orbitals, or for a free atom from the DFT code's built-in PBE atom."}, "check_against_measurements": "This kind of step is unchecked, as the check had no such case. On 16 measured enthalpies of reductive elimination (of H2, CH4, SiH4 or a halogen, mostly from groups 13 and 14), ωB97M-V is off by a mean of 11 kJ/mol (3.7%), and passes the marks that were set beforehand.", "check_of_the_search": "Of 139 random reactions that were searched again, with 2.5 times the effort and other random starts, 0 of 263 species and 2 of 32 saddles came out over 4 kJ/mol lower. The largest fall in a barrier was 41 kJ/mol (13%). The reaction enthalpies moved by a mean of 0.1 kJ/mol (0.04%). That leaves out 1 whose repeat hadn't ended.", "products_less_reactants": {"enthalpy_at_298_K_kJ_per_mol": {"ωB97M-V": 76.8, "PBE0-D3(BJ)": 79.4, "r²SCAN-D4": 79.9, "ωB97M(2)": 80.9, "CCSD(T)": 76.9}, "agreement": "The 5 values agree on its sign. They span 4 kJ/mol, or 5% of ωB97M-V's.", "its_parts_kJ_per_mol": {"ωB97M-V electronic energy": 84.4, "spin–orbit shift": 0.0, "PBE0-D3(BJ) zero-point energy": -9.6, "heating to 298 K": 2.0}, "PBE0-D3(BJ)_entropy_at_298_K_J_per_mol_K": 195, "ωB97M-V_Gibbs_energy_at_1_bar_kJ_per_mol": {"298 K": 19, "500 K": -22, "700 K": -63}, "D3(BJ)_dispersion's_part_of_PBE0's_value_kJ_per_mol": 16.3}, "barrier": {"path": "One step, in the reactant's spin, in which a hydrogen moves from the alkyl group's second carbon to the ligand's donor atom, whose bond to that group breaks. No other mechanism was searched, and one may be faster.", "search": "It's the lowest found in 40 tries with the learned potential OrbMol-v2, refined in PBE0-D3(BJ). It was followed downhill to both sides in PBE0-D3(BJ) too.", "check_against_measurements": "This kind of step is unchecked, as the check had no such case. A check on 9 measured activation energies (of β-hydride elimination from alkyls of B, Al and Ga, and of the decay of SiH4, Si2H6 and GeH4) missed its marks, as only 5 gave a saddle in PBE0. With ωB97M-V added for such saddles, 9 of the same cases give one, and ωB97M-V is off by a mean of 10 kJ/mol (6.3%), and most on Si2H6, whose saddle lies under its products. Its changes between like molecules are 83% off, and too few are clear for a verdict.", "from_the_separate_reactants_to_the_saddle_without_tunnelling": {"enthalpy_at_298_K_kJ_per_mol": {"ωB97M-V": 217.3, "PBE0-D3(BJ)": 194.9, "r²SCAN-D4": 172.2, "ωB97M(2)": 221.0, "CCSD(T)": 220.8}, "agreement": "The 5 values agree on its sign. They span 49 kJ/mol, or 22% of ωB97M-V's.", "its_parts_kJ_per_mol": {"ωB97M-V electronic energy": 238.0, "spin–orbit shift": 0.0, "PBE0-D3(BJ) zero-point energy": -22.1, "heating to 298 K": 1.4}, "PBE0-D3(BJ)_entropy_at_298_K_J_per_mol_K": 19, "ωB97M-V_Gibbs_energy_at_1_bar_kJ_per_mol": {"298 K": 212, "500 K": 208, "700 K": 205}, "D3(BJ)_dispersion's_part_of_PBE0's_value_kJ_per_mol": -2.3}, "saddle_in_PBE0-D3(BJ)": {"imaginary_wavenumber_cm⁻¹": 1385, "breaking": [{"bond": "C–H", "length_Å": 1.268, "order": 0.5}, {"bond": "O–C", "length_Å": 2.467, "order": 0.17}], "forming": [{"bond": "O–H", "length_Å": 1.39, "order": 0.29}], "moving_hydrogen's_intrinsic_charge_e": 0.3, "centre's_intrinsic_charge_e": 0.69, "atoms_Å": "S 0.000 0.000 0.000; C -2.531 2.835 -0.928; C -1.529 2.191 0.011; C -2.198 1.740 1.296; C -0.373 3.133 0.300; O -1.038 1.050 -0.748; H -2.959 3.729 -0.472; H -2.047 3.120 -1.864; H -3.342 2.141 -1.155; H -3.057 1.101 1.086; H -2.544 2.607 1.861; H -1.495 1.184 1.919; H 0.365 2.643 0.937; H -0.730 4.028 0.814; H 0.112 3.435 -0.629; C -3.288 -1.566 -0.329; C -2.394 -2.213 -1.196; C -1.765 -1.520 -2.325; C -2.011 -3.623 -0.952; O -0.876 -1.200 0.465; H -2.257 -1.207 0.317; H -3.756 -0.651 -0.676; H -3.884 -2.184 0.336; H -1.559 -2.207 -3.148; H -2.336 -0.660 -2.669; H -0.780 -1.130 -1.984; H -0.963 -3.798 -1.194; H -2.205 -3.924 0.076; H -2.614 -4.262 -1.611"}}, "rates": {"method": "Transition-state theory for this one path, with no tunnelling or recrossing. It's capped where the step or its reverse would outrun the collisions of hard spheres 5 Å across. It's the forward rate alone, in the high-pressure limit, so a small molecule at a reactor's pressure can be far slower, and a surface far faster. The rates aren't checked against measurements, and an error of 10 kJ/mol changes one 8-fold at 300 °C. The methods share their entropies, whose error can be tenfold too, and isn't in the spread.", "200 °C": {"log10_of_the_rate_per_s": {"ωB97M-V": -10.1, "PBE0-D3(BJ)": -7.6, "r²SCAN-D4": -5.1, "ωB97M(2)": -10.5, "CCSD(T)": -10.4}, "spread_across_methods_in_powers_of_ten": 5.4, "in_ωB97M-V": {"set_by": "the saddle", "ΔH_kJ_per_mol": 218, "log10_of_the_prefactor_of_exp(−ΔH/RT)_per_s": 14.0}}, "300 °C": {"log10_of_the_rate_per_s": {"ωB97M-V": -5.8, "PBE0-D3(BJ)": -3.8, "r²SCAN-D4": -1.7, "ωB97M(2)": -6.2, "CCSD(T)": -6.1}, "spread_across_methods_in_powers_of_ten": 4.5, "in_ωB97M-V": {"set_by": "the saddle", "ΔH_kJ_per_mol": 218, "log10_of_the_prefactor_of_exp(−ΔH/RT)_per_s": 14.0}}, "400 °C": {"log10_of_the_rate_per_s": {"ωB97M-V": -2.8, "PBE0-D3(BJ)": -1.1, "r²SCAN-D4": 0.7, "ωB97M(2)": -3.1, "CCSD(T)": -3.1}, "spread_across_methods_in_powers_of_ten": 3.8, "in_ωB97M-V": {"set_by": "the saddle", "ΔH_kJ_per_mol": 218, "log10_of_the_prefactor_of_exp(−ΔH/RT)_per_s": 14.1}}}, "species": [{"species": "S(OtBu)2", "name": "bis(tert-butoxo)sulfur", "formula": "C8H18O2S", "spin": "singlet", "starts_relaxed": {"by the learned potential": 32, "by DFT, until clearly higher": 1}, "in_PBE0-D3(BJ)": {"bonds_to_the_centre": [{"ligand": "OtBu", "count": 2, "distances_Å": {"S–O": 1.627}, "bond_order": 0.91, "relaxed_force_constant_N_per_m": 398, "ligand's_intrinsic_charge_e": -0.3}], "angles_degrees": {"O–S–O": [105]}, "centre's_charge_e": {"intrinsic": 0.61, "Bader": 1.14}, "dipole_moment_D": 1.15, "highest_filled_level_eV": -6.01, "orbital_gap_eV": 5.81, "zero_point_energy_kJ_per_mol": 664.4, "entropy_at_298_K_J_per_mol_K": 478, "strongest_harmonic_infrared_bands_[cm⁻¹,km/mol]": [[826, 102], [877, 259], [1201, 133], [1392, 109], [3142, 114]], "atoms_Å": "S 0.000 0.000 0.000; C -2.038 2.334 0.276; C -0.640 2.575 -0.262; C 0.306 3.018 0.837; C -0.657 3.567 -1.408; O -0.117 1.359 -0.886; H -2.436 3.262 0.690; H -2.703 1.991 -0.517; H -2.027 1.582 1.066; H 0.359 2.265 1.624; H -0.044 3.951 1.281; H 1.308 3.179 0.435; H 0.346 3.694 -1.816; H -1.017 4.537 -1.060; H -1.314 3.217 -2.205; C -3.138 -2.027 -1.086; C -1.686 -1.631 -1.266; C -1.474 -0.910 -2.584; C -0.768 -2.832 -1.139; O -1.450 -0.723 -0.143; H -3.782 -1.149 -1.144; H -3.436 -2.730 -1.865; H -3.286 -2.501 -0.115; H -1.706 -1.582 -3.412; H -2.120 -0.035 -2.653; H -0.439 -0.582 -2.686; H 0.276 -2.524 -1.205; H -0.928 -3.334 -0.184; H -0.966 -3.543 -1.943"}}, {"species": "S(OH)(OtBu)", "name": "(tert-butoxo)(hydroxo)sulfur", "formula": "C4H10O2S", "spin": "singlet", "starts_relaxed": {"by the learned potential": 32, "by DFT, until clearly higher": 2}, "in_PBE0-D3(BJ)": {"bonds_to_the_centre": [{"ligand": "OH", "count": 1, "distances_Å": {"S–O": 1.645}, "bond_order": 0.9, "relaxed_force_constant_N_per_m": 396, "ligand's_intrinsic_charge_e": -0.32}, {"ligand": "OtBu", "count": 1, "distances_Å": {"S–O": 1.618}, "bond_order": 0.93, "relaxed_force_constant_N_per_m": 422, "ligand's_intrinsic_charge_e": -0.3}], "angles_degrees": {"O–S–O": [104]}, "centre's_charge_e": {"intrinsic": 0.61, "Bader": 1.13}, "dipole_moment_D": 1.19, "highest_filled_level_eV": -6.27, "orbital_gap_eV": 5.92, "zero_point_energy_kJ_per_mol": 371.5, "entropy_at_298_K_J_per_mol_K": 384, "strongest_harmonic_infrared_bands_[cm⁻¹,km/mol]": [[796, 150], [896, 127], [1204, 57], [3143, 78], [3820, 78]], "atoms_Å": "S 0.000 0.000 0.000; O -0.388 -1.536 -0.443; H -1.137 -1.822 0.089; C -0.275 0.194 -3.081; C -0.598 1.382 -2.197; C -1.823 2.124 -2.694; C 0.592 2.312 -2.059; O -1.006 0.929 -0.862; H 0.577 -0.363 -2.690; H -1.128 -0.481 -3.149; H -0.023 0.542 -4.085; H -2.679 1.450 -2.753; H -1.634 2.535 -3.687; H -2.072 2.944 -2.019; H 0.346 3.155 -1.411; H 0.882 2.698 -3.037; H 1.447 1.780 -1.637"}}, {"species": "Me2C=CH2", "name": "isobutene", "formula": "C4H8", "smiles": "C=C(C)C", "spin": "singlet"}], "run_times": ["search over shapes, conformers and spins, with the learned potential OrbMol-v2, 3 runs (12 to 29 atoms): 18 to 129 s each on 4 vCPUs (AMD EPYC, Intel Xeon).", "PBE0-D3(BJ) relaxations and vibrations, in the DFT code (29 atoms): 90 s on 16 vCPUs (AMD EPYC).", "single points in four functionals, with PBE0's charges and bond orders, in the DFT code, 2 runs (29 atoms): 131 to 135 s each on 16 vCPUs (AMD EPYC).", "PBE0-D3(BJ) relaxations and vibrations, in the DFT code (17 atoms): 73 s on 8 vCPUs (AMD EPYC).", "single points in four functionals, with PBE0's charges and bond orders, in the DFT code (17 atoms): 74 s on 8 vCPUs (AMD EPYC).", "PBE0-D3(BJ) relaxations and vibrations, in the DFT code (12 atoms): 16 s on 4 vCPUs (AMD EPYC).", "single points in four functionals, with PBE0's charges and bond orders, in the DFT code (12 atoms): 53 s on 4 vCPUs (AMD EPYC).", "CCSD(T) in a triple-zeta basis, and MP2 in a quadruple-zeta one, in the DFT code, 2 runs (29 atoms): 42 to 43 s each on one H200.", "CCSD(T) in a triple-zeta basis, and MP2 in a quadruple-zeta one, in the DFT code (17 atoms): 160 s on 16 vCPUs (AMD EPYC).", "CCSD(T) in a triple-zeta basis, and MP2 in a quadruple-zeta one, in the DFT code (12 atoms): 16 s on 8 vCPUs (AMD EPYC).", "search for the saddle point, with the learned potential OrbMol-v2 (29 atoms): 1,274 s on 4 vCPUs (AMD EPYC).", "PBE0-D3(BJ) saddle search and vibrations, in the DFT code (29 atoms): 520 s on 16 vCPUs (AMD EPYC)."]}